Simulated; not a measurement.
{"formula": "NbOBr2", "space_group": "C2", "property": "lattice thermal conductivity", "of": {"temperature_K": 600}, "method": {"name": "the phonons' Boltzmann equation with three-phonon, four-phonon and isotope scattering, and wave-like tunnelling between branches, on forces from r²SCAN+rVV10", "program": "The DFT code, phono3py 4.13 and FourPhonon 1.3, with our own scripts for the force constants", "known_error": "In our test of r²SCAN+rVV10 near 300 K on 14 crystals of layers or chains, and none of molecules, it was typically a factor of 1.4 from the measured value, and mostly too high."}, "notes": ["The crystal is taken as perfectly ordered, and any mixing of its elements on one kind of site, as in a solid solution, would usually lower the conductivity, and greatly if their masses differ widely.", "The conductivity is a mean over directions, for the perfect lattice as it is at 0 K, whether or not that survives to this temperature.", "The force constants were fitted to the forces in 178 randomly displaced supercells, with Born charges found by perturbation theory with r²SCAN.", "Across weak bonds the value is the least sure: in three layered crystals, other random supercells moved it by 11 to 24%, and the ratio of the best direction to the worst by up to 37%.", "The strongest bonds set the cubic forces' share, which says little of a loosely held atom.", "The carriers' medians are weighted by the heat that each mode carries, and that of the free path needn't be the product of the other two. These medians follow whichever modes still carry the heat, so more scattering can raise them.", "The carriers' speed along a direction is only its part that way, and the figures that name no direction are of the mean.", "Branches are counted from the lowest at each wavevector.", "The phonons' mesh has 1,350 wavevectors, and a listed mode's share of the heat is that of all its equivalent wavevectors together. The modes nearest Γ also stand for the longer waves that the mesh misses, so their shares, and those of the lowest frequencies, depend on the mesh. The four-phonon rates are sampled at random, so the lifetime and share of a mode that is scattered mostly that way can be far off.", "Tunnelling between branches is in the conductivity, and is left out of the shares of the heat and of the medians.", "An element's sites are numbered in the order in which the structure lists them.", "Wavevectors q are in the reciprocal axes of the conventional cell."], "caution": "Some of these results are doubtful; see the notes after them.", "structure": {"cell": {"a": 13.946, "b": 3.874, "c": 7.015, "beta": 105.41}, "sites": [["Nb", "4c", 0.0004, 0, 0.2858], ["O", "4c", 0.001, 0.5308, 0.2789], ["Br", "4c", 0.1323, 0.0418, 0.0688], ["Br", "4c", 0.1557, 0.0362, 0.584]], "relaxed_in": "r²SCAN+rVV10", "starting_structure": "a calculated one from the Materials Project"}, "values": {"conductivity_W_per_m_K": 3.9, "conductivity_by_axis_W_per_m_K": {"a": 0.74, "b": 6.8, "c": 4.6}, "principal_conductivities_W_per_m_K": [0.47, 4.6, 6.8], "isotopically_pure_conductivity_W_per_m_K": 4.0, "conductivity_in_100_nm_grains_W_per_m_K": 3.4, "conductivity_by_axis_within_one_100_nm_grain_W_per_m_K": {"a": 0.58, "b": 6.2, "c": 3.8}, "frequency_below_which_heat_is_carried_in_100_nm_grains_cm-1": {"50%": 81, "90%": 698}, "percent_of_heat_by_the_lowest_three_branches_in_100_nm_grains": 47, "lattice_thermal_diffusivity_mm2_per_s": 2.3, "isochoric_heat_capacity_MJ_per_m3_K": 1.75, "heat_carriers": {"median_free_path_nm": 8.4, "median_speed_km_per_s": 3.3, "median_lifetime_ps": 3.5, "percent_of_heat_capacity_that_carries_half_the_heat": 5.3}, "heat_carriers_along_the_best_direction": {"median_speed_km_per_s": 5.3, "median_lifetime_ps": 0.86, "percent_of_heat_capacity_that_carries_half_the_heat": 2.9}, "heat_carriers_along_the_worst_direction": {"median_speed_km_per_s": 1.4, "median_lifetime_ps": 16, "percent_of_heat_capacity_that_carries_half_the_heat": 0.17}, "frequency_below_which_heat_is_carried_cm-1": {"50%": 64, "90%": 657}, "percent_of_heat_by_frequency_cm-1": {"0 to 100": 60, "100 to 200": 14, "200 to 300": 8, "300 to 400": 1, "400 to 500": 0, "500 to 600": 3, "600 to 700": 7, "700 to 800": 5, "over 800": 2}, "percent_of_heat_by_branch": {"1": 13, "2": 22, "3": 18, "4": 2, "5": 2, "6": 1, "7 to 24": 42}, "modes_that_carry_the_most_heat": [{"branch": 3, "at": "q = (0, 0, 1/9)", "equivalent_wavevectors": 2, "frequency_cm-1": 26, "speed_km_per_s": 4.7, "lifetime_ps": 29, "percent_of_heat": 1.2}, {"branch": 3, "at": "q = (1/5, 1/15, 0)", "equivalent_wavevectors": 4, "frequency_cm-1": 43, "speed_km_per_s": 6.3, "lifetime_ps": 7.9, "percent_of_heat": 1.1}, {"branch": 3, "at": "q = (0, 1/15, 1/9)", "equivalent_wavevectors": 4, "frequency_cm-1": 42, "speed_km_per_s": 6.0, "lifetime_ps": 8.2, "percent_of_heat": 1.0}, {"branch": 3, "at": "q = (1/5, 0, −1/9)", "equivalent_wavevectors": 2, "frequency_cm-1": 26, "speed_km_per_s": 4.5, "lifetime_ps": 26, "percent_of_heat": 1.0}, {"branch": 3, "at": "q = (1/5, 1/15, −1/9)", "equivalent_wavevectors": 4, "frequency_cm-1": 42, "speed_km_per_s": 6.0, "lifetime_ps": 7.6, "percent_of_heat": 0.9}, {"branch": 2, "at": "q = (0, 1/15, 1/9)", "equivalent_wavevectors": 4, "frequency_cm-1": 28, "speed_km_per_s": 3.9, "lifetime_ps": 16, "percent_of_heat": 0.8}, {"branch": 2, "at": "q = (1/5, 1/15, −1/9)", "equivalent_wavevectors": 4, "frequency_cm-1": 28, "speed_km_per_s": 3.8, "lifetime_ps": 16, "percent_of_heat": 0.8}, {"branch": 2, "at": "q = (0, 1/15, 0)", "equivalent_wavevectors": 2, "frequency_cm-1": 13, "speed_km_per_s": 2.0, "lifetime_ps": 85, "percent_of_heat": 0.8}], "heat_capacity_weighted_anharmonic_linewidth_percent_of_frequency": 4.8, "that_linewidth_without_four_phonon_scattering_percent": 2.9, "cubic_forces_at_classical_thermal_displacements_percent_of_harmonic": 25, "four_phonon_percent_of_heat_carrying_phonons_scattering": 22, "tunnelling_percent_of_conductivity": 6}, "ground_state": {"method": "r²SCAN+rVV10", "program": "dft", "energy_above_hull_meV_per_atom": 0, "magnetic_order": "none"}, "notes_on_the_results": {"notes": ["The direction of the lowest principal value lies 1° from the normal to b and c.", "The conductivity would be 41% higher without four-phonon scattering, and 14% lower in the relaxation-time approximation.", "Our own correction for the longest sound waves, which phono3py's mesh samples poorly, gives 5% of the conductivity.", "The grains' walls are taken to scatter every phonon. The conductivity in grains includes 0.25 W/(m K) of tunnelling, which was calculated again with the walls' scattering added to the modes' widths. The values by axis within one grain include tunnelling.", "Tunnelling isn't calculated again for the mean values without four-phonon scattering and with one isotope of each element, but is held at 0.24 W/(m K).", "By the fitted force constants, the lowest optical mode at Γ is 74 cm⁻¹, moving the atoms mostly along b, with 100% of its kinetic energy on Br (88% on Br1 and 12% on Br2); and the lowest mode of the waves that double the cell, at the zone-boundary point q = (1, 0, 0), is 27 cm⁻¹, moving the atoms mostly along b, with 56% of its kinetic energy on Br (31% on Br1 and 25% on Br2) and 38% on Nb. Under 40 cm⁻¹ the fit can be off by tens of cm⁻¹, and can hide a weak instability. A mode can be low because its atoms are heavy, so these shares needn't show which atom is held most loosely.", "At 600 K its phonons are strongly damped. Heat then also shifts their frequencies, which is left out, and can change the value by a third or more.", "A separate calculation of its harmonic spectrum, by frozen waves, found no imaginary mode at its own wavevectors.", "The remaining notes are on the crystal's structure and ground state.", "At its size, the gap in r²SCAN+rVV10 is typically 20 to 40% too narrow, by our tests, and can be under half the real one."]}, "run_times": {"this_property": ["Drawing of randomly displaced supercells: 1 s on 4 vCPUs (AMD EPYC).", "r²SCAN+rVV10 single point, 144 runs: from 5 s (24 atoms, 20 k-points) to 19 s (40 atoms, 18 k-points) on 16 vCPUs (AMD EPYC), summing to 23 min.", "r²SCAN+rVV10 single point, 38 runs (24 atoms): from 9 s (2×2×2 k-mesh) to 16 s (12 k-points) on 4 vCPUs (AMD EPYC), summing to 7.8 min.", "r²SCAN DFPT permittivity and Born charges with their ground state (8 atoms, 135 k-points, further k-points of its own for the field's response): 33 s on 16 vCPUs (AMD EPYC).", "phono3py and FourPhonon, phonon Boltzmann transport with three-phonon scattering and randomly sampled four-phonon processes, after a fit of force constants to given forces (8 atoms, 1,350 three-phonon q-points): 5.6 min on 16 vCPUs (Intel Xeon).", "Together these used 8.3 vCPU-hours."]}}